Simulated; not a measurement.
{"formula": "CsErCdTe3", "space_group": "Cmcm", "property": "effective masses", "method": {"name": "r²SCAN+rVV10 without spin–orbit coupling or phonons, as the bare bands' conductivity masses, averaged over each edge's carriers at 300 K", "program": "Our DFT code and BoltzTraP2 26.3.1", "known_error": "We have no test with 4f electrons in the core, and in our tests against HSE06 with spin–orbit coupling, r²SCAN's mean masses were 8% off for the electrons of 12 semiconductors and 13% off for the holes of nine, which were mostly too light."}, "notes": ["A carrier's mass is the harmonic mean over directions.", "The distance to the next band is the least at one k-point, among the states within 0.1 eV of the edge.", "Spin–orbit coupling on its heavy atoms can change the masses markedly.", "Real 4f levels, which are left out, can lie within the gap, and then take the place of a band edge.", "Coordinates of k are in the reciprocal axes of the conventional cell.", "The remaining notes are on the crystal's structure and ground state.", "Er is calculated as trivalent, with its 4f electrons held in the core, so their moment and levels are left out. Its PAW file is pslibrary's, regenerated with an added f projector that was set by agreement with VASP.", "The gap in r²SCAN+rVV10 is typically 20 to 30% too narrow, by our tests.", "With spin–orbit coupling a gap in r²SCAN+rVV10 is usually too narrow, so it needn't be nearer the real one than the gap without.", "The ground state's values with spin–orbit coupling are our DFT code's without it, plus the changes that VASP finds in r²SCAN, since our DFT code can't add it with our PAW files that hold 4f electrons in the core."], "caution": "The crystal's structure or ground state is in some doubt; see the notes after the results.", "values": {"electron_mass_mₑ": 0.51, "electron_masses_by_direction_mₑ": {"along a": 0.21, "along c": 1.2, "along b": 3.2}, "electron_density_of_states_mass_mₑ": 0.83, "effective_density_of_conduction_states_at_300_K_per_cm3": 1.9e+19, "conduction_bottom_at": "zone-boundary point k = (0, 1, 0)", "distance_to_the_next_conduction_band_eV": 0.19, "hole_mass_mₑ": 0.49, "hole_masses_by_direction_mₑ": {"along a": 0.21, "along c": 0.99, "along b": 2.4}, "hole_density_of_states_mass_mₑ": 0.73, "effective_density_of_valence_states_at_300_K_per_cm3": 1.6e+19, "valence_top_at": "Γ", "distance_to_the_next_valence_band_eV": 0.06}, "structure": {"cell": {"a": 4.465, "b": 16.732, "c": 11.707}, "sites": [["Cs", "4c", 0, 0.2511, 0.25], ["Er", "4a", 0, 0, 0], ["Cd", "4c", 0, 0.5416, 0.25], ["Te", "4c", 0, 0.9362, 0.25], ["Te", "8f", 0, 0.3762, 0.5435]], "relaxed_in": "r²SCAN+rVV10", "starting_structure": "a measured one from the Crystallography Open Database"}, "ground_state": {"method": "r²SCAN+rVV10", "program": "our DFT code", "energy_above_hull_meV_per_atom": 0, "magnetic_order_without_4f_moments": "none"}, "notes_on_the_results": {"notes": ["The remaining notes are on the crystal's structure and ground state.", "The ground state's band edges weren't searched for again with spin–orbit coupling, so its gap with that may be too wide."]}, "run_times": {"this_property": ["Our DFT code, r²SCAN+rVV10 single point with band energies, 6 runs (12 atoms, 24 k-points): from 8 s (bands at 28 k-points) to 31 s (bands at 320 k-points) on 16 vCPUs (AMD EPYC), summing to 2.2 min.", "BoltzTraP2, band interpolation and Boltzmann transport (12 atoms, 6 bands, 585 irreducible k-points): 9 s on 4 vCPUs (AMD EPYC).", "Together these used 36 vCPU-minutes."]}}